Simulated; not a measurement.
{"material": "amorphous La₆₈Si₂₃Hf₉ oxide", "family": "amorphous high-κ oxides", "design": {"base": "La", "second": "Si", "second_percent": 23, "third": "Hf", "third_percent": 9, "fourth": null, "fourth_percent": 0, "nitrogen": 0}, "nominal_atomic_percent": {"Hf": 3.38, "La": 25.56, "O": 62.41, "Si": 8.65}, "method": "One cell of this glass, which learned potentials quenched from the melt and DFT then relaxed. One cell's values scatter about the glass's. Springs kept the hot anions from pairing. So fast a quench leaves more disorder than a real glass has, and the composition may really crystallise or unmix. VASP then calculated the cells in r²SCAN+rVV10 at one k-point, without spin. A cell counts as relaxed if no force is over 0.15 eV/Å. A learned potential proposes how the ions follow a strain or a field, and directions in which it slides are pinned. That can leave one cell's modulus a fifth too high. The moduli are Voigt's averages, an upper bound. Neighbours are counted within 1.32 times the cation's usual distance to its three nearest anions, and their means are over the cations. The mean bond length averages each kind of bond's median. The formation energy is from the elements' crystals and molecules, whose runs had their own cutoff and k-meshes, with no correction. The electrons' responses are plain r²SCAN's. The spectrum is of independent electrons on a finer mesh, with the empty bands raised by HSE06's shift. Tauc's line is fitted where α is 30,000 to 200,000 per cm, and no gap is given where it ends well below the cells' lowest transitions. The index is at 633 nm, from ε∞ in a finite field, with that spectrum's dispersion.", "check_against_measurements": {"summary": "Against measurements on dense films and bulk glasses of oxides and oxynitrides, this method's mean error, and its root-mean-square error in a change, were: density 1% low and 5% (45 cases); Young's modulus 18% low and 21% (29 cases); index 1% high and 3% (34 cases); dielectric constant κ 3% low and 37% (76 cases); Tauc gap 13% low and 23% (31 cases, and 1 with no value). Over amorphous materials of all sorts, they were 1% high and 2% for 50 bond lengths, and 1% high and 13% for 53 coordination numbers. No formation energy or thermal conductivity was compared.", "properties": {"density": {"bar": "met", "least_change_taken_as_resolved": "12%"}, "Young's modulus": {"bar": "missed, with an error in a change of 21% (23% among films), against a bar of 11% and 64% for predicting no change", "least_change_taken_as_resolved": "26%"}, "refractive index": {"bar": "missed, with an error in a change of 4.1% among films, against a bar of 3.5% and 19% for predicting no change", "least_change_taken_as_resolved": "7%"}, "dielectric constant κ": {"bar": "missed, with an error in a change of 37% (45% among films), against a bar of 15% and 90% for predicting no change", "least_change_taken_as_resolved": "57%"}, "Tauc gap": {"bar": "missed, with an error in a change of 23%, against a bar of 9% and 39% for predicting no change", "least_change_taken_as_resolved": "26%"}, "mean bond length": {"bar": "missed, with an error in a change of 2.7% among films, against a bar of 2% and 22% for predicting no change", "least_change_taken_as_resolved": "4%"}, "mean coordination number": {"bar": "missed, with an error in a change of 13% (15% among films), against a bar of 10% and 69% for predicting no change", "least_change_taken_as_resolved": "17%"}}}, "known_limit": "In the comparison with measurements, five of nine films with much La or Zr had a calculated κ of 1.6 to 1.8 times the measured one, though two of LaLuO₃ had a third too little. So a rise in κ that comes from adding either may not be real.", "atoms_in_the_cell": {"Hf": 3, "La": 26, "O": 63, "Si": 9}, "density_g_per_cm3": 5.75, "youngs_modulus_gpa": 89.433, "mean_coordination": 6.158, "mean_bond_length_angstrom": 2.333, "formation_energy_ev_per_atom": -3.585, "bulk_modulus_gpa": 93.34, "shear_modulus_gpa": 33.363, "failures": [], "structure_from_the_learned_potential": {"cubic_cell_side_angstrom": 11.638, "positions_angstrom": {"Hf": [[2.013, 2.475, 3.156], [4.829, 10.874, 7.215], [10.386, 2.28, 7.54]], "La": [[5.404, 1.642, 4.097], [6.664, 9.362, 9.814], [4.25, 4.321, 1.587], [2.831, 10.127, 4.37], [1.745, 6.818, 3.163], [7.776, 5.299, 10.775], [10.018, 8.609, 3.967], [4.619, 5.611, 9.63], [8.144, 11.24, 6.688], [6.996, 1.584, 10.155], [9.994, 2.029, 3.917], [7.261, 3.478, 7.08], [0.186, 1.235, 10.418], [7.057, 6.106, 3.442], [10.472, 5.437, 5.363], [0.571, 10.568, 1.832], [4.057, 5.347, 5.388], [7.817, 7.063, 7.245], [4.825, 8.023, 1.212], [11.238, 8.854, 7.995], [2.234, 1.365, 7.204], [2.655, 9.623, 9.878], [11.24, 4.63, 1.399], [3.905, 11.58, 1.037], [7.793, 11.233, 1.592], [10.917, 5.3, 9.092]], "O": [[1.693, 5.212, 10.054], [2.086, 0.298, 2.962], [5.523, 5.905, 0.213], [3.943, 0.28, 5.737], [4.341, 6.213, 3.06], [1.819, 11.221, 11.477], [8.261, 6.783, 1.211], [1.114, 11.202, 5.745], [4.475, 8.963, 7.817], [7.982, 10.353, 4.106], [7.905, 1.679, 2.687], [1.005, 3.21, 11.606], [10.428, 9.887, 5.984], [6.264, 8.366, 3.462], [0.029, 2.416, 2.501], [1.939, 4.381, 2.476], [3.328, 7.962, 5.468], [9.339, 9.169, 1.887], [5.983, 9.991, 5.679], [1.382, 5.412, 5.287], [6.763, 1.506, 5.846], [8.996, 4.037, 2.658], [8.601, 5.172, 8.35], [10.83, 11.282, 3.769], [7.716, 3.142, 0.404], [0.619, 7.579, 9.98], [11.114, 6.315, 3.312], [5.572, 10.908, 3.15], [3.667, 2.068, 1.914], [0.115, 3.968, 7.106], [3.342, 11.392, 8.44], [0.739, 8.937, 3.591], [10.334, 11.221, 0.427], [6.101, 0.557, 0.367], [3.089, 9.336, 2.101], [4.585, 9.721, 11.055], [3.645, 3.868, 10.981], [6.315, 3.677, 9.296], [8.653, 6.893, 4.898], [10.046, 5.315, 11.149], [3.749, 3.211, 4.268], [10.408, 6.91, 7.2], [8.547, 1.598, 8.062], [2.031, 2.501, 9.39], [10.274, 0.781, 5.958], [1.212, 6.503, 0.787], [8.293, 11.122, 10.578], [0.147, 0.975, 8.098], [9.426, 3.357, 5.898], [10.814, 10.479, 9.636], [1.941, 8.588, 7.671], [3.748, 6.474, 7.567], [10.518, 2.962, 9.402], [8.292, 9.196, 7.953], [2.794, 3.757, 6.832], [1.07, 2.708, 5.083], [6.378, 5.316, 5.734], [6.303, 11.4, 8.399], [9.288, 8.753, 11.021], [6.603, 7.037, 9.358], [6.381, 3.779, 2.7], [3.141, 7.311, 10.802], [7.05, 9.039, 0.619]], "Si": [[8.514, 8.302, 0.807], [3.329, 7.966, 7.099], [2.123, 3.629, 10.524], [1.4, 3.993, 6.074], [11.204, 11.189, 5.365], [6.429, 9.841, 4.112], [7.745, 3.182, 2.022], [1.632, 6.699, 10.881], [9.726, 10.376, 10.798]]}}, "structure_relaxed_by_dft": {"cubic_cell_side_angstrom": 11.602, "positions_angstrom": {"Hf": [[1.99, 2.47, 3.138], [4.812, 10.847, 7.198], [10.352, 2.267, 7.537]], "La": [[5.375, 1.623, 4.072], [6.639, 9.344, 9.792], [4.23, 4.301, 1.588], [2.825, 10.101, 4.365], [1.758, 6.835, 3.14], [7.756, 5.274, 10.735], [9.981, 8.564, 3.954], [4.604, 5.585, 9.587], [8.117, 11.21, 6.666], [6.967, 1.575, 10.101], [9.962, 2.025, 3.915], [7.241, 3.463, 7.045], [0.191, 1.23, 10.404], [7.061, 6.065, 3.412], [10.453, 5.415, 5.351], [0.554, 10.522, 1.831], [4.049, 5.34, 5.354], [7.794, 7.049, 7.221], [4.817, 7.98, 1.21], [11.21, 8.842, 7.966], [2.214, 1.354, 7.176], [2.631, 9.596, 9.848], [11.181, 4.651, 1.401], [3.901, 11.533, 1.044], [7.784, 11.192, 1.587], [10.893, 5.289, 9.059]], "O": [[1.686, 5.195, 10.01], [2.075, 0.292, 2.961], [5.521, 5.884, 0.236], [3.93, 0.293, 5.724], [4.302, 6.212, 3.03], [1.808, 11.172, 11.451], [8.274, 6.747, 1.228], [1.112, 11.16, 5.743], [4.463, 8.938, 7.796], [7.948, 10.342, 4.079], [7.886, 1.664, 2.688], [1.003, 3.206, 11.584], [10.378, 9.849, 5.955], [6.265, 8.321, 3.441], [0.014, 2.425, 2.492], [1.936, 4.383, 2.478], [3.331, 7.935, 5.435], [9.359, 9.152, 1.866], [5.947, 9.942, 5.661], [1.396, 5.411, 5.285], [6.73, 1.503, 5.827], [8.962, 4.045, 2.661], [8.586, 5.154, 8.333], [10.795, 11.269, 3.748], [7.717, 3.122, 0.397], [0.608, 7.566, 9.926], [11.08, 6.303, 3.31], [5.511, 10.847, 3.13], [3.641, 2.055, 1.902], [0.134, 3.939, 7.108], [3.323, 11.362, 8.421], [0.719, 8.921, 3.622], [10.294, 11.222, 0.43], [6.092, 0.54, 0.371], [3.04, 9.242, 2.113], [4.561, 9.692, 11.018], [3.638, 3.857, 10.947], [6.274, 3.679, 9.244], [8.625, 6.858, 4.878], [10.019, 5.309, 11.104], [3.742, 3.196, 4.246], [10.38, 6.902, 7.175], [8.51, 1.587, 8.046], [2.025, 2.488, 9.354], [10.253, 0.785, 5.951], [1.188, 6.501, 0.774], [8.276, 11.092, 10.524], [0.135, 0.95, 8.092], [9.405, 3.353, 5.893], [10.827, 10.441, 9.624], [1.931, 8.573, 7.622], [3.728, 6.444, 7.541], [10.466, 2.945, 9.397], [8.244, 9.184, 7.923], [2.817, 3.741, 6.811], [1.064, 2.71, 5.067], [6.351, 5.295, 5.712], [6.273, 11.391, 8.384], [9.276, 8.724, 10.975], [6.578, 7.018, 9.334], [6.354, 3.759, 2.682], [3.138, 7.285, 10.759], [7.042, 8.994, 0.628]], "Si": [[8.515, 8.266, 0.804], [3.32, 7.94, 7.071], [2.113, 3.618, 10.489], [1.415, 3.988, 6.07], [11.167, 11.15, 5.345], [6.401, 9.8, 4.092], [7.728, 3.163, 2.016], [1.62, 6.684, 10.833], [9.708, 10.352, 10.761]]}}, "run_times": ["melt and quench on the learned potential PET-MAD-S 1.6 (with VASP's single points, to correct its pressure), 6 runs (101 to 104 atoms): 8,299 to 14,645 s each on 4 vCPUs (AMD EPYC).", "r²SCAN+rVV10 relaxation in VASP, 6 runs (101 to 104 atoms): 534 to 1,009 s each on 16 vCPUs (AMD EPYC, Intel Xeon).", "r²SCAN response to a field in VASP, 4 runs (101 to 104 atoms): 2,601 to 4,537 s each on 16 vCPUs (AMD EPYC, Intel Xeon).", "r²SCAN+rVV10 force constants in VASP, 4 runs (101 to 104 atoms): 796 to 1,649 s each on 16 vCPUs (AMD EPYC, Intel Xeon).", "r²SCAN+rVV10 elastic constants in VASP, 6 runs (101 to 104 atoms): 1,631 to 5,226 s each on 16 vCPUs (AMD EPYC, Intel Xeon).", "HSE06 levels in VASP, 4 runs (101 to 104 atoms): 512 to 607 s each on 16 vCPUs (AMD EPYC).", "r²SCAN optical spectrum in VASP, 4 runs (101 to 104 atoms): 1,345 to 1,771 s each on 16 vCPUs (AMD EPYC)."]}